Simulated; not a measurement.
{"formula": "AcMgIO6", "space_group": "P312", "property": "spin–orbit splittings at the band edges", "method": {"name": "r²SCAN with spin–orbit coupling", "program": "dft", "known_error": "In our tests on 11 semiconductors with no atom heavier than tellurium, r²SCAN's split-off energies were typically 5% under the measured ones (in Carrier and Wei, arXiv:cond-mat/0403409), while its gaps are usually too narrow, and its spin splittings have had only one test against measurement (Sakano et al., arXiv:1205.3005)."}, "notes": ["The bands, and so the gap, were made self-consistent with spin–orbit coupling, with no atom moved.", "Coordinates of k are in the reciprocal axes of the conventional cell.", "The remaining notes are on the crystal's structure and ground state.", "The gap in r²SCAN is typically 20 to 30% too narrow, by our tests."], "values": {"r²SCAN_gap_without_the_coupling_eV": 3.41, "r²SCAN_gap_with_the_coupling_eV": 3.34, "valence_top_at": "near k = (0.26, −0.13, 0.07)", "conduction_bottom_at": "Γ", "valence_spin_splitting_meV": 110, "conduction_spin_splitting_meV": 0, "conduction_spin_splitting_coefficient_α_eV_Å": "under 0.05"}, "structure": {"cell": {"a": 5.261, "c": 5.324}, "sites": [["Mg", "1a", 0, 0, 0], ["Ac", "1d", "1/3", "2/3", 0.5], ["I", "1e", "2/3", "1/3", 0], ["O", "6l", 0.3608, 0.055, 0.7974]], "relaxed_in": "r²SCAN", "starting_structure": "a calculated one from the Alexandria database"}, "ground_state": {"method": "r²SCAN", "program": "dft", "energy_above_hull_meV_per_atom": 0, "magnetic_order": "none"}, "notes_on_the_results": {"notes": ["Without the coupling, neither edge is a threefold level that lies clear of the other bands, so no split-off energy is given.", "Spins at the valence edge: the band's two branches lie 109 meV apart. The edge is a valley away from the k-points at which time reversal makes them meet, so it has no linear coefficient.", "Spins at the conduction edge: the band's two branches lie within 1 meV of each other. Near Γ they have no splitting that is linear in k, or one with a coefficient under 0.05 eV Å. The fit gives about 0.010, which is too small to be resolved here."]}, "run_times": {"this_property": ["r²SCAN+SOC single point with band energies (9 atoms, 81 k-points, with a search for the band edges over many further k-points): 54 s on 16 vCPUs (AMD EPYC)."]}}